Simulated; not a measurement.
{"series": "Guests making the same hops into vacancies of amorphous Ru₃₇Ta₃₇N₂₆, in which only the guest changes", "guest": "Au", "host": "amorphous Ru₃₇Ta₃₇N₂₆", "what": "One Au atom on a site of Ru or Ta, hopping into a vacancy of that site's element beside it. A real glass needn't diffuse by vacancies, which can close up, above all when it's warm.", "method": "Plane-wave PAW DFT in our DFT code, in neutral cells at the host's own lattice, with a Gaussian smearing of 0.1 eV and no vibrational terms. r²SCAN relaxed the atoms to about 0.025 eV/Å, and ran climbing-image elastic bands to 0.06, at the one k-point (¼, ¼, ¼) and without the program's default test that a top has only one unstable direction. Its energies are single points with a search for lower electronic states, on a shifted 2×2×2 mesh, with a smooth cutoff centred on 510 eV, and are extrapolated to no smearing. PBEsol and RPBE have the same structures, scaled to the host's volume in that functional, with no relaxation or search of their own, so a very low barrier can come out negative. They start from r²SCAN's state, or for a foreign guest from V to Ni afresh, with a moment on it.", "search": "The learned potential PET-MAD-S 1.6 tried 24 random vacancies, each with up to three of its nearest like atoms. 21 stayed open at both ends of a hop with a barrier, and each took its easiest such hop. r²SCAN ran 12 of them for the host's own atom, and these are among those that it confirmed. So they aren't a fair sample of all its sites, and probably favour that atom over a guest. A guest starts from that atom's band. The potential also relaxed three bowed paths for it, and r²SCAN ran the lowest that went another way, if that was about as low. Other neighbours' hops, and the vacancy's way back round the guest, weren't tried.", "definitions": "The substitution energy is that of exchanging a host atom for the guest, with both elements as reservoirs. It and the binding count from any lower state to which the host relaxed once its atom was put back (host_settled_by_eV). A vacancy's formation energy is against its own element too. The binding is positive where the guest makes the vacancy cheaper to form. The barrier is the path's top over its start. The activation over the host's own atom is the guest's barrier, less that atom's on the same hop and less the binding. An element's reference is its crystal, relaxed in each functional: face-centred cubic Au; hexagonal close-packed Ru; body-centred cubic Ta. A rate is (kT/h) exp(−barrier/kT), with that prefactor assumed, for a guest that is already at the start. It ignores the hop back, and so is no rate of diffusion. Neighbours lie within 0.45 Å of the sum of the two covalent radii. Charges and volumes are Bader's, and are null where the program warned of unstable basins at or beside the guest, and for Be, whose charges proved erratic. Moments are Hirshfeld's, and in a host that is otherwise no magnet a small one on the cell alone may be an artefact. atoms_near lists those within 3.6 Å of the guest, by their x, y and z from it in Å. band is at the one k-point, and gives each image's distance of the guest from its start in Å, and its energy in eV. Of the other bands, an unfinished one was usually stopped as too high, so its top is no saddle, and one to no well ends under 0.05 eV below its top. band's_warnings are the program's own codes. estimated_change_at_a_relaxed_volume_eV comes from the pressures and the bulk modulus, and isn't included in any value.", "lab_check": "This sort of host hasn't been checked. In metallic glasses, changes between guests in the main method's mean activation over the host's own atom missed those in measured activation energies of diffusion by 105% of their size.", "known_errors": "Sites differ, and one guest's barriers in one host scatter by a median 60% of their mean. A missed path leaves a barrier too high. Twice as many bowed paths from another seed moved 48 barriers by a mean of 0.000 eV (0.0% of their mean size). Going from the one k-point to the mesh moved 1309 barriers of voids and vacancies by a mean of 0.05 eV (5% of their mean size), and a 3×3×3 mesh then moved 16 voids' barriers by a mean of 0.02 eV (1% of their mean size). VASP's r²SCAN, on the same structures, differed from 23 barriers by a mean of 0.005 eV (0.5% of their mean size). The test of a top's order left 13 voids' barriers unchanged, 12 of them in metallic glasses. Three more, in trial cells of nitrides, gave no comparison, as the repeat found a lower start. No larger cell was tried.", "the_host": {"cells": "3 periodic cells with no surface, chosen from four or five for a low energy and no strong Bragg peak, though so small a cell can be partly ordered or demixed. Learned potentials quenched them from the melt (NEP89, under 1 GPa, at about 40 and 100 K/ps), with springs to keep hot anions from pairing. The learned PET-MAD-S 1.6 annealed each briefly and kept whichever of 540 or more local disturbances, swaps of unlike atoms among them, lowered it, and r²SCAN relaxed it to about zero stress. Such a glass can still settle further, and a deposited film can be more porous, less pure or crystalline.", "atoms_in_a_cell": {"N": 28, "Ru": 40, "Ta": 40}, "in_r²SCAN_without_spin": {"density_g_cm3": 13.24, "one_cell's_rough_bulk_modulus_GPa": 230, "states_at_the_Fermi_level_per_eV_and_atom": 0.48, "mean_Bader_charges_e": {"N": -1.59, "Ru": -0.57, "Ta": 1.68}}}, "over_the_hops": {"on_Ru_sites": {"substitution_energy_eV": {"count": 2, "mean": {"r²SCAN": 0.72, "PBEsol": 0.52, "RPBE": 0.65}, "r²SCAN's_range": [0.61, 0.84], "r²SCAN's_standard_error": 0.11, "methods'_agreement_beyond_0.05_eV": {"on_each_member's_sign": {"agree": 2, "disagree": 0}, "on_each_pair's_order": {"agree": 1, "disagree": 0}}}, "binding_to_the_vacancy_eV": {"count": 2, "mean": {"r²SCAN": 0.01, "PBEsol": -0.03, "RPBE": -0.01}, "r²SCAN's_range": [-0.16, 0.17], "r²SCAN's_standard_error": 0.16, "methods'_agreement_beyond_0.05_eV": {"on_each_member's_sign": {"agree": 2, "disagree": 0}, "on_each_pair's_order": {"agree": 1, "disagree": 0}}}, "barrier_eV": {"count": 1, "mean": {"r²SCAN": 0.16, "PBEsol": 0.25, "RPBE": 0.12}, "methods'_agreement_beyond_0.05_eV": {"on_each_member's_sign": {"agree": 1, "disagree": 0}}}, "activation_over_the_host's_own_atom_eV": {"count": 1, "mean": {"r²SCAN": -0.84, "PBEsol": -0.62, "RPBE": -0.73}, "methods'_agreement_beyond_0.05_eV": {"on_each_member's_sign": {"agree": 1, "disagree": 0}}}}, "on_Ta_sites": {"substitution_energy_eV": {"count": 2, "mean": {"r²SCAN": 2.78, "PBEsol": 2.78, "RPBE": 2.58}, "r²SCAN's_range": [1.96, 3.59], "r²SCAN's_standard_error": 0.81, "methods'_agreement_beyond_0.05_eV": {"on_each_member's_sign": {"agree": 2, "disagree": 0}, "on_each_pair's_order": {"agree": 1, "disagree": 0}}}, "binding_to_the_vacancy_eV": {"count": 1, "mean": {"r²SCAN": -0.35, "PBEsol": -0.27, "RPBE": -0.19}, "methods'_agreement_beyond_0.05_eV": {"on_each_member's_sign": {"agree": 1, "disagree": 0}}}, "barrier_eV": {"count": 1, "mean": {"r²SCAN": 0.92, "PBEsol": 0.97, "RPBE": 0.76}, "methods'_agreement_beyond_0.05_eV": {"on_each_member's_sign": {"agree": 1, "disagree": 0}}}, "activation_over_the_host's_own_atom_eV": {"count": 1, "mean": {"r²SCAN": -0.2, "PBEsol": -0.2, "RPBE": -0.62}, "methods'_agreement_beyond_0.05_eV": {"on_each_member's_sign": {"agree": 1, "disagree": 0}}}}}, "hops": [{"hop": 1, "cell": 1, "between_sites_of": "Ru", "barrier_eV": {"r²SCAN": 0.16, "PBEsol": 0.25, "RPBE": 0.12}, "end_over_start_eV": {"r²SCAN": -0.34, "PBEsol": -0.48, "RPBE": -0.44}, "substitution_energy_eV": {"r²SCAN": 0.84, "PBEsol": 0.64, "RPBE": 0.8}, "binding_to_the_vacancy_eV": {"r²SCAN": 0.17, "PBEsol": 0.13, "RPBE": 0.12}, "activation_over_the_host's_own_atom_eV": {"r²SCAN": -0.84, "PBEsol": -0.62, "RPBE": -0.73}, "barrier_of_the_host's_own_atom_eV": {"r²SCAN": 0.83, "PBEsol": 0.74, "RPBE": 0.73}, "vacancy's_formation_energy_with_no_guest_eV": {"PBEsol": 1.61, "RPBE": 1.44}, "log10_of_the_hop's_rate_per_s": {"100 °C": {"r²SCAN": 10.8, "PBEsol": 9.6, "RPBE": 11.3, "spread": 1.7}, "400 °C": {"r²SCAN": 12.0, "PBEsol": 11.3, "RPBE": 12.3, "spread": 1.0}}, "in_r²SCAN": {"with_no_vacancy": {"distance_from_the_site_Å": 0.1, "neighbours": {"Ru": {"count": 7, "shortest_Å": 2.58, "mean_Å": 2.79}, "Ta": {"count": 5, "shortest_Å": 2.76, "mean_Å": 2.91}}, "charge_e": -0.92, "volume_Å³": 18.4, "moment_μB": 0.0}, "at_the_start": {"neighbours": {"Ru": {"count": 6, "shortest_Å": 2.62, "mean_Å": 2.8}, "Ta": {"count": 5, "shortest_Å": 2.68, "mean_Å": 2.89}}, "charge_e": -0.94, "volume_Å³": 19.7, "moment_μB": 0.0, "atoms_near": "Ru -1.65 0.83 -1.86; Ta 2.56 0.79 -0.14; Ru 0.30 -1.46 2.24; Ru 1.31 1.06 2.13; Ta -2.25 -1.34 0.86; Ta 0.84 -0.23 -2.66; Ta -0.84 2.69 0.34; Ru -1.49 0.61 2.37; Ru 0.83 2.25 -1.71; Ru -0.31 -2.95 -0.07; Ta -1.59 -1.79 -2.37; Ru -3.06 1.59 0.48"}, "at_the_top": {"neighbours": {"Ru": {"count": 4, "shortest_Å": 2.67, "mean_Å": 2.77}, "Ta": {"count": 5, "shortest_Å": 2.69, "mean_Å": 2.92}}, "charge_e": -0.87, "volume_Å³": 20.4, "moment_μB": 0.0, "atoms_near": "Ru 0.01 -0.98 2.49; Ta 2.13 1.62 0.23; Ru -0.66 -2.60 0.13; Ta 0.57 0.60 -2.56; Ru -1.77 1.46 -1.55; Ta -2.46 -0.79 1.01; Ru 0.80 1.59 2.35; Ta -1.85 -1.18 -2.16; Ru -1.77 1.14 2.54; Ru 2.89 -0.72 -1.55; Ta -0.96 3.20 0.52; Ru 0.63 3.05 -1.57; Ta 1.19 -2.45 -2.22"}, "moving_most_across_the_top": "the guest", "at_the_end": {"neighbours": {"Ru": {"count": 5, "shortest_Å": 2.65, "mean_Å": 2.81}, "Ta": {"count": 5, "shortest_Å": 2.67, "mean_Å": 2.91}}, "charge_e": -1.01, "volume_Å³": 20.9, "moment_μB": 0.0}, "jump_Å": 2.26, "neighbours_left_behind": 7, "other_atoms_that_moved_over_1_Å": [], "band": [[0.0, 0.0], [0.2, 0.07], [0.7, 0.2], [1.1, 0.17], [1.5, -0.03], [2.0, -0.33], [2.2, -0.38], [2.2, -0.22], [2.3, -0.34]], "band's_warnings": ["neb_end_point"], "moved_with_spin": false, "rise_in_the_cell's_pressure_from_start_to_top_GPa": 0.61, "estimated_change_at_a_relaxed_volume_eV": {"barrier": 0.02}}}, {"hop": 2, "cell": 1, "between_sites_of": "Ta", "barrier_eV": {"r²SCAN": 0.92, "PBEsol": 0.97, "RPBE": 0.76}, "end_over_start_eV": {"r²SCAN": 0.3, "PBEsol": 0.28, "RPBE": 0.24}, "substitution_energy_eV": {"r²SCAN": 1.96, "PBEsol": 2.05, "RPBE": 1.91}, "binding_to_the_vacancy_eV": {"r²SCAN": -0.35, "PBEsol": -0.27, "RPBE": -0.19}, "activation_over_the_host's_own_atom_eV": {"r²SCAN": -0.2, "PBEsol": -0.2, "RPBE": -0.62}, "barrier_of_the_host's_own_atom_eV": {"r²SCAN": 1.47, "PBEsol": 1.43, "RPBE": 1.57}, "vacancy's_formation_energy_with_no_guest_eV": {"r²SCAN": 2.0, "PBEsol": 2.26, "RPBE": 1.8}, "log10_of_the_hop's_rate_per_s": {"100 °C": {"r²SCAN": 0.5, "PBEsol": -0.2, "RPBE": 2.7, "spread": 2.9}, "400 °C": {"r²SCAN": 6.3, "PBEsol": 5.9, "RPBE": 7.5, "spread": 1.6}}, "in_r²SCAN": {"with_no_vacancy": {"distance_from_the_site_Å": 0.9, "neighbours": {"N": {"count": 1, "shortest_Å": 2.43, "mean_Å": 2.43}, "Ru": {"count": 4, "shortest_Å": 2.61, "mean_Å": 2.72}, "Ta": {"count": 5, "shortest_Å": 2.6, "mean_Å": 2.85}}, "charge_e": -0.78, "volume_Å³": 18.6, "moment_μB": 0.0}, "at_the_start": {"neighbours": {"N": {"count": 1, "shortest_Å": 2.4, "mean_Å": 2.4}, "Ru": {"count": 5, "shortest_Å": 2.63, "mean_Å": 2.81}, "Ta": {"count": 6, "shortest_Å": 2.72, "mean_Å": 3.0}}, "charge_e": -0.55, "volume_Å³": 18.4, "moment_μB": 0.0}, "at_the_top": {"neighbours": {"N": {"count": 2, "shortest_Å": 2.16, "mean_Å": 2.21}, "Ru": {"count": 3, "shortest_Å": 2.59, "mean_Å": 2.68}, "Ta": {"count": 5, "shortest_Å": 2.82, "mean_Å": 3.19}}, "charge_e": -0.15, "volume_Å³": 19.8, "moment_μB": 0.0, "cell's_moment_μB": 0.6, "atoms_near": "N -1.00 -1.89 0.33; N -1.97 1.09 -0.13; Ru 0.52 2.40 0.83; Ru 0.54 1.95 -1.81; Ru 2.12 -0.72 -1.55; Ta 0.62 -2.67 -0.65; Ta 2.89 0.93 0.52; Ta -2.14 1.61 1.78; N 1.45 -2.67 1.31; Ta -2.58 -1.99 -0.92; N -1.74 -0.77 2.87; Ta -0.59 -2.55 2.26; Ta -1.79 2.90 -1.14"}, "moving_most_across_the_top": "the guest", "at_the_end": {"neighbours": {"Ru": {"count": 6, "shortest_Å": 2.59, "mean_Å": 2.79}, "Ta": {"count": 4, "shortest_Å": 2.83, "mean_Å": 3.03}}, "charge_e": -0.51, "volume_Å³": 19.4, "moment_μB": 0.0}, "jump_Å": 3.47, "neighbours_left_behind": 9, "other_atoms_that_moved_over_1_Å": ["N 1.0"], "band": [[0.0, 0.0], [0.1, 0.15], [0.3, 0.51], [1.1, 0.98], [1.8, 0.82], [2.0, 0.85], [2.3, 0.87], [3.0, 0.68], [3.2, 0.69], [3.3, 0.51], [3.5, 0.38]], "moved_with_spin": false, "rise_in_the_cell's_pressure_from_start_to_top_GPa": 1.34, "estimated_change_at_a_relaxed_volume_eV": {"barrier": 0.03}}}, {"hop": 3, "cell": 2, "between_sites_of": "Ta", "no_barrier": "From both sites the guest relaxed to within 1 Å of one place, so it makes no hop between them.", "no_binding": "The guest's places with and without the vacancy are 3.1 Å apart, so the difference between two sites would count as binding.", "doubts": ["At the start, the guest lies over 1 Å from its place in the hop of the host's own atom."], "substitution_energy_eV": {"r²SCAN": 3.59, "PBEsol": 3.51, "RPBE": 3.25}, "barrier_of_the_host's_own_atom_eV": {"r²SCAN": 1.54, "PBEsol": 1.68, "RPBE": 1.43}, "vacancy's_formation_energy_with_no_guest_eV": {"r²SCAN": 2.91, "PBEsol": 3.19, "RPBE": 2.65}, "in_r²SCAN": {"with_no_vacancy": {"distance_from_the_site_Å": 0.2, "neighbours": {"N": {"count": 2, "shortest_Å": 2.19, "mean_Å": 2.26}, "Ru": {"count": 3, "shortest_Å": 2.67, "mean_Å": 2.73}, "Ta": {"count": 5, "shortest_Å": 2.96, "mean_Å": 3.08}}, "charge_e": -0.17, "volume_Å³": 20.4, "moment_μB": 0.0}, "at_the_start": {"neighbours": {"N": {"count": 1, "shortest_Å": 2.45, "mean_Å": 2.45}, "Ru": {"count": 7, "shortest_Å": 2.63, "mean_Å": 2.84}, "Ta": {"count": 3, "shortest_Å": 2.81, "mean_Å": 3.04}}, "charge_e": -0.35, "volume_Å³": 19.1, "moment_μB": 0.0, "atoms_near": "N -0.62 0.43 2.33; Ru -0.18 -0.05 -2.63; N 1.67 -1.34 1.58; Ru -2.46 0.43 -0.93; Ru -0.27 2.58 -0.99; Ru 1.95 1.14 -1.63; Ta -0.14 -1.42 2.42; Ru 2.50 -1.44 -0.24; Ru -2.19 -2.02 0.59; Ta -2.46 0.48 1.77; Ru 0.27 -3.09 -0.13; Ta -1.59 -2.08 -1.93"}}}, {"hop": 4, "cell": 3, "between_sites_of": "Ru", "no_barrier": "From both sites the guest relaxed to within 1 Å of one place, so it makes no hop between them.", "substitution_energy_eV": {"r²SCAN": 0.61, "PBEsol": 0.4, "RPBE": 0.5}, "binding_to_the_vacancy_eV": {"r²SCAN": -0.16, "PBEsol": -0.19, "RPBE": -0.13}, "barrier_of_the_host's_own_atom_eV": {"r²SCAN": 2.09, "PBEsol": 2.05, "RPBE": 1.98}, "vacancy's_formation_energy_with_no_guest_eV": {"r²SCAN": 0.49, "PBEsol": 0.74, "RPBE": 0.46}, "in_r²SCAN": {"with_no_vacancy": {"distance_from_the_site_Å": 0.1, "neighbours": {"Ru": {"count": 5, "shortest_Å": 2.82, "mean_Å": 2.93}, "Ta": {"count": 7, "shortest_Å": 2.69, "mean_Å": 3.01}}, "charge_e": -0.86, "volume_Å³": 20.1, "moment_μB": 0.0}, "at_the_start": {"neighbours": {"Ru": {"count": 4, "shortest_Å": 2.75, "mean_Å": 2.87}, "Ta": {"count": 6, "shortest_Å": 2.64, "mean_Å": 2.97}}, "charge_e": -0.78, "volume_Å³": 21.0, "moment_μB": 0.0, "atoms_near": "N 0.60 -2.35 -0.79; Ta -1.85 0.18 1.87; Ru -1.12 2.43 0.62; Ru -0.84 -1.57 -2.14; Ta -1.06 1.58 -2.11; Ta 1.31 2.49 -0.50; N 1.07 1.32 -2.33; Ta 0.85 -0.99 2.58; Ru 0.69 1.59 2.40; Ru -2.90 0.44 -0.64; Ta -1.26 -2.84 0.14; N -0.09 -2.78 1.92; Ta 1.97 -1.89 -2.18; N 2.72 -1.47 1.64; Ta 1.65 -3.08 0.82"}}}], "run_times": ["r²SCAN relaxations and elastic bands in our DFT code, for a hop into a vacancy, 4 runs (107 atoms): 36 to 71 s each on one H200.", "searches for lower electronic states, and single points in r²SCAN, PBEsol and RPBE, in our DFT code, 6 runs (107 to 108 atoms): 45 to 153 s each on one H200.", "a search for paths on the learned potential PET-MAD-S 1.6, 4 runs (107 atoms): 59 to 669 s each on 4 vCPUs (AMD EPYC).", "r²SCAN relaxations and elastic bands in our DFT code, for a hop into a vacancy, 4 runs (107 atoms): 24 to 150 s each on one H100.", "searches for lower electronic states, and single points in r²SCAN, PBEsol and RPBE, in our DFT code, 9 runs (107 to 108 atoms): 48 to 181 s each on one H100.", "r²SCAN relaxations in our DFT code, of a guest on the host's site, 4 runs (108 atoms): 345 to 530 s each on 8 vCPUs (Intel Xeon).", "r²SCAN relaxation of an element's crystal in our DFT code, 3 runs (1 to 2 atoms): 7 to 12 s each on 8 vCPUs (AMD EPYC).", "PBEsol relaxation of an element's crystal in our DFT code, 3 runs (1 to 2 atoms): 7 to 9 s each on 8 vCPUs (AMD EPYC).", "RPBE relaxation of an element's crystal in our DFT code, 3 runs (1 to 2 atoms): 7 to 9 s each on 8 vCPUs (AMD EPYC)."]}